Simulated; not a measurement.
{"material": "amorphous Zn₆₈Ge₁₉In₁₃ oxide", "family": "amorphous oxide semiconductors", "design": {"base": "Zn", "second": "Ge", "second_percent": 19, "third": "In", "third_percent": 13, "fourth": null, "fourth_percent": 0}, "nominal_atomic_percent": {"Ge": 8.43, "In": 5.76, "O": 55.65, "Zn": 30.16}, "method": "One cell of this glass, which learned potentials quenched from the melt and DFT then relaxed. One cell's values scatter about the glass's. Springs kept the hot anions from pairing. So fast a quench leaves more disorder than a real glass has, and the composition may really crystallise or unmix. VASP then calculated the cells in r²SCAN+rVV10 at one k-point, without spin. A learned potential proposes how the ions follow a strain or a field, and directions in which it slides are pinned. That can leave one cell's modulus a fifth too high. The moduli are Voigt's averages, an upper bound. Neighbours are counted within 1.32 times the cation's usual distance to its three nearest anions, and their means are over the cations. The mean bond length averages each kind of bond's median. The formation energy is from the elements' crystals and molecules, with no correction. The electrons' responses are plain r²SCAN's. The spectrum is of independent electrons on a finer mesh, with the empty bands raised by HSE06's shift. Tauc's line is fitted where α is 30,000 to 200,000 per cm, and no gap is given where it ends well below the cells' lowest transitions. The index is at 633 nm, from ε∞ in a finite field, with that spectrum's dispersion.", "check_against_measurements": {"summary": "Against measurements on dense films and bulk glasses of oxides and oxynitrides, this method's mean error, and its root-mean-square error in a change, were: density 1% low and 5% (45 cases); Young's modulus 18% low and 21% (29 cases); index 1% high and 3% (34 cases); dielectric constant κ 3% low and 37% (76 cases); Tauc gap 13% low and 23% (31 cases, and 1 with no value). Over amorphous materials of all sorts, they were 1% high and 2% for 50 bond lengths, and 1% high and 13% for 53 coordination numbers. No formation energy or thermal conductivity was compared.", "properties": {"density": {"bar": "met", "least_change_taken_as_resolved": "12%"}, "Young's modulus": {"bar": "missed, with an error in a change of 21% (23% among films), against a bar of 11% and 64% for predicting no change", "least_change_taken_as_resolved": "26%"}, "refractive index": {"bar": "missed, with an error in a change of 4.1% among films, against a bar of 3.5% and 19% for predicting no change", "least_change_taken_as_resolved": "7%"}, "dielectric constant κ": {"bar": "missed, with an error in a change of 37% (45% among films), against a bar of 15% and 90% for predicting no change", "least_change_taken_as_resolved": "57%"}, "mean bond length": {"bar": "missed, with an error in a change of 2.7% among films, against a bar of 2% and 22% for predicting no change", "least_change_taken_as_resolved": "4%"}, "mean coordination number": {"bar": "missed, with an error in a change of 13% (15% among films), against a bar of 10% and 69% for predicting no change", "least_change_taken_as_resolved": "17%"}}}, "atoms_in_the_cell": {"Ge": 8, "In": 6, "O": 55, "Zn": 30}, "density_g_per_cm3": 5.605, "youngs_modulus_gpa": 92.08, "mean_coordination": 4.477, "mean_bond_length_angstrom": 1.978, "formation_energy_ev_per_atom": -1.639, "bulk_modulus_gpa": 92.137, "shear_modulus_gpa": 34.527, "failures": [], "structure_from_the_learned_potential": {"cubic_cell_side_angstrom": 10.726, "positions_angstrom": {"Ge": [[2.505, 7.688, 2.128], [4.674, 4.131, 6.406], [6.123, 2.564, 2.298], [0.031, 2.568, 8.576], [9.046, 7.679, 6.584], [10.127, 9.625, 4.817], [5.088, 0.137, 9.898], [3.372, 2.734, 3.925]], "In": [[10.571, 5.755, 8.915], [6.626, 1.952, 5.538], [8.027, 4.205, 7.409], [4.928, 7.843, 10.298], [10.553, 1.417, 0.967], [8.785, 4.573, 1.323]], "O": [[6.394, 4.261, 5.945], [0.032, 1.213, 7.468], [6.918, 3.568, 1.103], [10.096, 4.021, 7.825], [3.481, 0.86, 9.96], [9.812, 7.82, 4.896], [6.429, 9.413, 3.017], [3.735, 6.574, 9.086], [4.06, 3.799, 0.157], [2.937, 8.422, 0.544], [0.002, 10.085, 10.705], [5.876, 0.031, 5.803], [2.986, 6.006, 2.102], [1.648, 2.948, 9.121], [9.784, 9.762, 3.046], [7.984, 2.153, 7.012], [1.03, 10.345, 4.88], [8.47, 5.908, 2.915], [9.694, 2.206, 9.918], [3.442, 0.904, 3.765], [6.694, 4.475, 8.892], [6.217, 1.415, 9.566], [8.277, 8.325, 0.876], [10.001, 9.347, 6.709], [7.247, 2.092, 3.566], [7.406, 8.321, 6.237], [2.875, 0.583, 6.965], [3.479, 8.66, 3.24], [4.133, 3.602, 7.995], [8.386, 0.883, 1.207], [3.685, 5.402, 5.754], [1.692, 9.04, 8.836], [1.866, 0.745, 1.328], [8.684, 0.049, 5.083], [6.602, 7.623, 9.025], [2.404, 3.208, 2.502], [1.411, 5.926, 7.398], [8.593, 5.916, 6.251], [5.101, 1.312, 1.624], [8.543, 10.244, 8.836], [1.403, 5.674, 10.328], [5.963, 6.692, 3.81], [1.944, 2.909, 5.122], [0.566, 5.099, 4.141], [4.781, 9.61, 8.671], [10.599, 1.609, 3.132], [4.124, 8.234, 6.39], [8.978, 5.629, 10.315], [5.528, 9.734, 0.473], [10.647, 3.723, 1.464], [4.899, 3.628, 3.093], [5.878, 6.416, 0.826], [4.501, 2.6, 5.449], [9.515, 7.489, 8.333], [0.747, 7.609, 2.216]], "Zn": [[8.226, 8.483, 9.645], [2.987, 4.674, 9.438], [3.066, 9.491, 7.588], [4.524, 7.557, 4.599], [3.098, 1.937, 8.301], [10.255, 6.534, 3.511], [5.91, 8.545, 7.405], [8.808, 0.867, 3.229], [8.104, 1.028, 9.954], [10.524, 9.628, 8.689], [10.127, 8.842, 1.383], [7.105, 5.97, 9.961], [7.337, 5.851, 4.761], [4.671, 5.09, 1.651], [1.504, 0.362, 3.177], [1.996, 10.16, 10.582], [4.065, 0.321, 5.515], [8.867, 0.408, 7.085], [2.039, 7.392, 9.754], [7.058, 9.573, 4.791], [1.285, 1.234, 5.98], [3.172, 6.705, 7.207], [7.035, 7.296, 2.25], [0.487, 3.356, 3.462], [1.46, 4.921, 5.779], [3.275, 2.134, 0.957], [4.711, 10.235, 2.54], [7.402, 9.978, 1.441], [1.526, 4.855, 1.434], [5.678, 3.29, 9.917]]}}, "structure_relaxed_by_dft": {"cubic_cell_side_angstrom": 10.679, "positions_angstrom": {"Ge": [[2.502, 7.677, 2.119], [4.663, 4.128, 6.378], [6.098, 2.544, 2.288], [0.036, 2.546, 8.545], [9.021, 7.619, 6.552], [10.097, 9.574, 4.797], [5.066, 0.146, 9.858], [3.364, 2.722, 3.923]], "In": [[10.537, 5.711, 8.866], [6.586, 1.918, 5.533], [8.009, 4.184, 7.376], [4.911, 7.811, 10.239], [10.5, 1.44, 0.983], [8.744, 4.542, 1.305]], "O": [[6.381, 4.249, 5.912], [0.043, 1.153, 7.475], [6.87, 3.563, 1.088], [10.087, 3.984, 7.737], [3.458, 0.868, 9.927], [9.79, 7.776, 4.863], [6.423, 9.329, 2.979], [3.708, 6.553, 9.052], [4.038, 3.805, 0.186], [2.942, 8.412, 0.536], [10.663, 10.089, 10.643], [5.86, 10.663, 5.796], [2.991, 5.999, 2.123], [1.645, 2.926, 9.119], [9.762, 9.732, 3.021], [7.95, 2.137, 6.997], [1.055, 10.273, 4.875], [8.425, 5.871, 2.894], [9.631, 2.232, 9.884], [3.435, 0.893, 3.747], [6.641, 4.465, 8.82], [6.18, 1.433, 9.495], [8.258, 8.274, 0.856], [9.959, 9.293, 6.685], [7.216, 2.085, 3.568], [7.373, 8.241, 6.184], [2.874, 0.582, 6.938], [3.461, 8.655, 3.24], [4.099, 3.617, 7.968], [8.329, 0.917, 1.211], [3.673, 5.402, 5.712], [1.665, 9.005, 8.804], [1.848, 0.752, 1.329], [8.644, 0.045, 5.066], [6.568, 7.595, 8.955], [2.383, 3.198, 2.508], [1.404, 5.913, 7.368], [8.586, 5.861, 6.202], [5.076, 1.295, 1.608], [8.466, 10.204, 8.8], [1.381, 5.65, 10.313], [5.89, 6.589, 3.763], [1.931, 2.906, 5.128], [0.598, 5.103, 4.101], [4.744, 9.567, 8.637], [10.554, 1.601, 3.16], [4.089, 8.228, 6.342], [8.941, 5.564, 10.239], [5.522, 9.691, 0.474], [10.599, 3.692, 1.46], [4.881, 3.602, 3.106], [5.866, 6.397, 0.81], [4.482, 2.573, 5.455], [9.472, 7.436, 8.303], [0.741, 7.583, 2.178]], "Zn": [[8.196, 8.435, 9.587], [2.971, 4.663, 9.416], [3.028, 9.448, 7.559], [4.481, 7.477, 4.579], [3.101, 1.939, 8.259], [10.209, 6.511, 3.461], [5.889, 8.568, 7.344], [8.765, 0.866, 3.226], [8.054, 1.058, 9.901], [10.476, 9.642, 8.639], [10.094, 8.817, 1.349], [7.075, 5.949, 9.896], [7.298, 5.796, 4.723], [4.683, 5.096, 1.697], [1.51, 0.348, 3.171], [1.984, 10.137, 10.529], [4.043, 0.257, 5.479], [8.795, 0.381, 7.056], [2.01, 7.367, 9.731], [7.044, 9.5, 4.747], [1.275, 1.219, 5.965], [3.165, 6.696, 7.18], [6.992, 7.277, 2.248], [0.466, 3.345, 3.484], [1.462, 4.897, 5.759], [3.243, 2.138, 0.947], [4.696, 10.174, 2.511], [7.389, 9.937, 1.401], [1.533, 4.831, 1.47], [5.652, 3.302, 9.898]]}}, "run_times": ["melt and quench on the learned potential PET-MAD-S 1.6 (with VASP's single points, to correct its pressure), 6 runs (99 to 104 atoms): 3,411 to 4,645 s each on 16 vCPUs (AMD EPYC, Intel Xeon).", "r²SCAN+rVV10 relaxation in VASP, 6 runs (99 to 104 atoms): 768 to 6,242 s each on 16 vCPUs (AMD EPYC, Intel Xeon).", "r²SCAN response to a field in VASP, 4 runs (99 to 104 atoms): 1,791 to 3,643 s each on 16 vCPUs (AMD EPYC).", "r²SCAN+rVV10 force constants in VASP, 4 runs (99 to 104 atoms): 1,307 to 2,356 s each on 16 vCPUs (AMD EPYC).", "r²SCAN+rVV10 elastic constants in VASP, 6 runs (99 to 104 atoms): 1,728 to 4,460 s each on 16 vCPUs (AMD EPYC, Intel Xeon).", "HSE06 levels in VASP, 4 runs (99 to 104 atoms): 304 to 564 s each on 16 vCPUs (AMD EPYC, Intel Xeon).", "r²SCAN optical spectrum in VASP, 4 runs (99 to 104 atoms): 2,117 to 3,174 s each on 16 vCPUs (AMD EPYC)."]}